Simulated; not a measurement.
{"formula": "CsI", "space_group": "Pm-3m", "property": "relaxed structure and ground state", "method": {"name": "r²SCAN-L", "program": "VASP 6.6.1", "in_general": "The crystal is relaxed with density functional theory in VASP, a plane-wave PAW code, using r²SCAN-L, a meta-GGA functional that takes the density's Laplacian in place of the orbitals' kinetic energy, with spin. DFT starts from a learned potential's guess (PET-MAD or PET-OMat) where that lies near the starting structure, and from the starting structure too where the guess goes far. A few collinear magnetic orders are tried wherever a moment survives, and the relaxation keeps the starting symmetry unless such an order lowers it. All this is at 0 K, for perfectly ordered crystals, without zero-point energy, spin–orbit coupling, a Hubbard U or long-range dispersion forces. VASP gives the energies, forces and stresses, and our own optimiser moves the atoms and the cell, with the stress corrected for the finite cutoff. With moments it converges badly in VASP at these settings. In our tests on 16 small magnets a tenth of its runs failed, and only four crystals had a result after four or more hours on 16 CPUs. Four elements that it doesn't take here converged in it to energies that seem too low by over 0.1 eV per atom, and a compound could do the same.", "caveats": ["Spin–orbit coupling, which is left out, may narrow this gap. In our tests on 207 iodides, pooled over methods from PBE and r²SCAN to hybrids and G₀W₀, it took 0.2 eV off the gap in the median, and up to 0.5.", "In our tests this functional took one or more elements, which it isn't run on, to energies that seem too low by over 0.1 eV per atom. A compound could do the same."]}, "structure": {"cell": {"a": 4.588}, "sites": [["Cs", "1a", 0, 0, 0], ["I", "1b", 0.5, 0.5, 0.5]], "relaxed_in": "r²SCAN-L", "starting_structure": "a measured one from the Crystallography Open Database", "before_relaxation": {"space_group": "Pm-3m", "cell": {"a": 4.567}, "sites": [["Cs", "1a", 0, 0, 0], ["I", "1b", 0.5, 0.5, 0.5]]}}, "values": {"volume_Å3_per_atom": 48.29, "density_g_per_cm3": 4.47, "formation_energy_eV_per_atom": -1.714, "band_gap_eV": 4.33, "least_direct_gap_eV": 4.43, "magnetic_order": "none"}, "measured": ["Measured at an unlisted temperature: a = 4.567 Å (Wyckoff, Crystal Structures, volume 1, 1963; COD 9008790). The relaxed volume is 1.4% larger."], "notes_on_the_results": {"notes": ["Relaxed CsI: space group Pm-3m, 2 atoms in the primitive cell, 48.29 Å³ per atom, 4.47 g/cm³", "Neighbours: Cs has 8 I at 3.97 Å [CsI₈ cube]. I has 8 Cs at 3.97 Å.", "Formation energy: −1.714 eV per atom, from bcc Cs (space group Im-3m) and solid I₂ (space group Cmce).", "Magnetism: no moments survive from a start with parallel spins.", "Band gap (r²SCAN-L): 4.33 eV, indirect, from M to Γ. The least direct gap is 4.43 eV, at Γ. Spin–orbit coupling, which is left out, may narrow this gap. In our tests on 207 iodides, pooled over methods from PBE and r²SCAN to hybrids and G₀W₀, it took 0.2 eV off the gap in the median, and up to 0.5."]}, "run_times": {"this_calculation": ["VASP, r²SCAN-L single point (2 atoms, 54 k-points, spin-polarised, light settings): 41 s on 4 vCPUs (Intel Xeon).", "The learned potential PET-OMat, finite-difference Hessian to precondition DFT's relaxation, 2 runs (2 atoms): 7 to 9 s each on 4 vCPUs.", "VASP, r²SCAN-L relaxation, 2 runs (2 atoms, 3 steps): 61 s (54 k-points) and 1.8 min (256 k-points) on 4 vCPUs.", "VASP, r²SCAN-L single point with band energies (2 atoms, 5×5×5 k-mesh, bands at 71 k-points): 72 s on 4 vCPUs (Intel Xeon).", "Together these used 20 vCPU-minutes."]}}